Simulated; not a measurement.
{"formula": "Na2BeSiS4", "space_group": "I-4", "property": "Bader charges", "method": {"name": "r²SCAN, with Bader's analysis of the density", "program": "our DFT code", "known_error": "In our tests on over 100 crystals, our DFT code's and VASP's mean charges of an element differed by 0.01 e in the median, and by about 0.3 e at most, in perchlorates, where our DFT code's match a calculation with all the electrons."}, "notes": ["A Bader charge is not an oxidation state: in a salt it's usually smaller, and in an alloy it also counts how the atoms share the space.", "Our own script averages the atoms' charges, and gives any maximum of the density on a bond between two like atoms of a non-metal or metalloid to those atoms.", "The remaining notes are on the crystal's structure and ground state.", "The gap in r²SCAN is typically 20 to 30% too narrow, by our tests."], "values": {"mean_charges_e": {"Na": 0.87, "Be": 1.68, "Si": 2.69, "S": -1.53}, "mean_basin_volumes_Å3": {"Na": 9.9, "Be": 2.1, "Si": 5.8, "S": 33.2}}, "structure": {"cell": {"a": 6.157, "c": 8.455}, "sites": [["Na", "2a", 0, 0, 0], ["Na", "2c", 0, 0.5, 0.25], ["Be", "2b", 0, 0, 0.5], ["Si", "2d", 0, 0.5, 0.75], ["S", "8g", 0.1654, 0.254, 0.6192]], "relaxed_in": "r²SCAN", "starting_structure": "a calculated one from the Alexandria database"}, "ground_state": {"method": "r²SCAN", "program": "our DFT code", "energy_above_hull_meV_per_atom": 28, "magnetic_order": "none"}, "run_times": {"this_property": ["Our DFT code, r²SCAN single point with Bader charges (8 atoms, 6×6×6 k-mesh): 15 s on 4 vCPUs (Intel Xeon)."]}}